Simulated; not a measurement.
{"step": "CHCHCCHC* → CHCCHC* + CH*", "face": "Rh(100)", "about": "Part of a network of reactions for the thermal atomic layer deposition of Rh on itself. The slab was cut from the crystal at rev-vdW-DF2's lattice (a = 3.811 Å), and is 7.6 Å thick, with its lowest 60% of atoms held. In rev-vdW-DF2 its surface energy is 14% above that of the lowest face that was tried, (111). In rev-vdW-DF2's tests of this slab with Cl, CO and an adatom, a finer k-mesh than the energies' moved an energy of adsorption by up to 0.01 eV (0.6%), a wider cell (where the site was the same) by 0.007 eV (0.4%), and more held layers by 0.02 eV (1.1%), where the percentages are of those energies' mean size.", "method": "Plane-wave PAW DFT in our DFT code. rev-vdW-DF2 made the structures and vibrations, from starts that learned potentials proposed, and r²SCAN+rVV10, optB88-vdW and RPBE are single points on those structures. optB88-vdW is close kin to rev-vdW-DF2, so their agreement shows little, and RPBE has no dispersion, so it binds large fragments too weakly. A star marks what is adsorbed. Each fragment is alone in its cell on a clean face, where a film that grows is crowded and rough. Energies are electronic, with no zero-point energy unless they say so. The slab is Rh80, with its lowest 48 atoms held, in a cell of 1.16 nm² by 25 Å, with a dipole correction. Its k-mesh is 2×2 shifted for structures and 3×3 for energies, which are extrapolated from a Gaussian smearing of 0.2 eV. Each energy had a search for lower electronic states. rev-vdW-DF2's also tested for a magnet, and the other methods have spin only where it found one. Wavenumbers are with the slab held still, so by the reduced mass the stretch of a bond to one of its atoms is too low, by up to about half where that atom is much the lighter. Reactants and products are each at their lowest found, and apart, from runs that aren't among those timed here. Atoms count as bonded within 1.22 times the sum of their covalent radii plus 0.1 Å, and hollows of different stacking aren't told apart.", "search": "The learned potential PET-MAD began 18 scans and 40 guesses with the bonds half made, and refined the lowest, which it also tried at 24 other places. Another learned potential climbed from 32 copies of the lowest tops. DFT tried 3 of the lowest paths, and a lower one may exist. Moves between sites and conformers are taken to be faster than the step. One calculator jumped between all these structures, which is the likely cause of any warning on its trajectory's energy.", "known_errors": ["Against 15 barriers of small molecules on Ru, Rh, Ir and NiAl, derived from measurements (three are those of functionals that match molecular beams, one of them RPBE), the mean absolute error was 0.41 eV (46% of the mean size) in rev-vdW-DF2, 0.50 (55%) in r²SCAN+rVV10, 0.35 (39%) in optB88-vdW and 0.16 (18%) in RPBE. On average rev-vdW-DF2 put the 7 from the gas 0.56 eV (77%) too low, the 5 splittings on the surface 0.29 eV (31%) too low and the 3 recombinations 0.28 eV (22%) too high. In rev-vdW-DF2, 29 differences between them of over 0.2 eV (0.87 on average) were 58% off, and 86% had the right sign. So rev-vdW-DF2 missed our pass mark (0.2 eV and 25%, with differences under 50% off and 85% right in sign). RPBE met it. Trends between faces are barely tested. No measured case had a halogen, a precursor or a large ligand, or was on Mo or a silicide.", "A random 162 steps were searched again on PET-MAD alone, about three times as hard and from another seed. In rev-vdW-DF2 its top was over 0.1 eV lower (about 14% of a typical barrier) in 24, and that much higher in 11. Only 10 of the lower ones were converged saddles that lead to the products, and those were at most 0.5 eV lower.", "As a test of the program alone, VASP made r²SCAN+rVV10 single points on the same structures for 1099 steps of smaller fragments without spin. Its barriers differed from our DFT code's by a mean 0.004 eV (0.6% of their mean size), and by at most 0.03."], "outcome": "The top is a saddle that was converged on DFT's forces, with a negative curvature along its mode. DFT relaxations from its two sides gave the structures before and after it. Those could stop at 0.05 eV/Å, so either may be a shelf and no true minimum.", "top_above_the_reactants_eV": {"rev-vdW-DF2": 0.96, "r²SCAN+rVV10": 1.0, "optB88-vdW": 1.14, "RPBE": 1.03, "range": "0.18 eV, 17% of their mean size (0.18 eV without RPBE)"}, "reaction_energy_eV": {"rev-vdW-DF2": -0.61, "r²SCAN+rVV10": -0.67, "optB88-vdW": -0.46, "RPBE": -0.57, "range": "0.21 eV, 36% of their mean size (0.21 eV without RPBE)", "signs": "agree"}, "rates": {"about": "By transition-state theory, at kT/h over the highest in free energy of the top and the two sides, with no tunnelling, diffusion or count of equivalent paths. Where two fragments meet, a constant is per site, and is to be multiplied by both coverages. The adsorbate's atoms vibrate harmonically on a rigid slab, with imaginary modes and those under 50 cm⁻¹ raised to that, which understates the entropy of what is loosely bound.", "°C": [200, 300, 400], "forward": {"rev-vdW-DF2_zero_point_change_to_the_top_eV": -0.12, "rev-vdW-DF2_prefactor_over_the_top_at_300_°C_per_s": "1.1e+13", "log10_rate_constant_per_s": {"rev-vdW-DF2": [4.0, 5.7, 6.8], "r²SCAN+rVV10": [3.6, 5.3, 6.5], "optB88-vdW": [2.1, 4.1, 5.5], "RPBE": [3.3, 5.1, 6.3], "range": [1.9, 1.6, 1.3], "range_without_RPBE": [1.9, 1.6, 1.3]}}, "backward": {"rev-vdW-DF2_zero_point_change_to_the_top_eV": 0.0, "rev-vdW-DF2_prefactor_over_the_top_at_300_°C_per_s": "9.4e+12", "log10_rate_constant_per_s": {"rev-vdW-DF2": [-3.8, -0.8, 1.2], "r²SCAN+rVV10": [-4.8, -1.7, 0.5], "optB88-vdW": [-4.1, -1.1, 1.0], "RPBE": [-4.1, -1.1, 1.0], "range": [1.0, 0.9, 0.7], "range_without_RPBE": [1.0, 0.9, 0.7]}}}, "in_rev-vdW-DF2": {"apart": {"CHCHCCHC*": "C to 3 Rh; C to 1 Rh (×2); C to 2 Rh (×2)", "CH*": "C to 4 Rh", "CHCCHC*": "C to 4 Rh; C to 1 Rh; C to 2 Rh (×2)"}, "along_the_path": {"before": {"eV_against_the_top_on_the_structures_mesh": -0.91, "parting_C5–C7_Å": 1.42, "bonded": "C to 3 Rh; C to 1 Rh (×2); C to 2 Rh (×2)"}, "top": {"eV_against_the_top_on_the_structures_mesh": 0.0, "parting_C5–C7_Å": 1.71, "bonded": "C to 4 Rh (×2); C to 1 Rh; C to 2 Rh (×2)"}, "after": {"eV_against_the_top_on_the_structures_mesh": -0.93, "parting_C5–C7_Å": 2.47, "bonded": "C to 3 Rh; C to 1 Rh; C to 2 Rh (×2); C to 4 Rh"}}, "at_the_top": {"bonds_to_the_slab_Å": {"C1–Rh(s)": [2.05, 2.06, 2.19, 2.26], "C2–Rh(s)": [2.16], "C4–Rh(s)": [2.04, 2.13], "C5–Rh(s)": [2.15, 2.24], "C7–Rh(s)": [2.05, 2.06, 2.29, 2.36]}, "own_bonds_Å": {"C1–C2": 1.46, "C2–H3": 1.1, "C2–C4": 1.45, "C4–C5": 1.44, "C5–H6": 1.1, "C5–C7": 1.71, "C7–H8": 1.1}, "bader_charge_e": -0.93, "bader_charges_e": {"C1": -0.39, "C2": -0.04, "H3": 0.07, "C4": -0.18, "C5": -0.18, "H6": 0.07, "C7": -0.36, "H8": 0.08}, "work_function_eV": {"clean": 5.37, "with_it": 4.78}, "d_band_centre_of_the_bonded_atoms_when_clean_eV": -1.69, "largest_move_of_a_slab_atom_Å": 0.19, "wavenumbers_cm-1": "383i 175 204 288 344 371 388 409 420 448 473 636 725 758 788 898 1030 1074 1170 1205 1277 2913 2993 3011", "structure_Å": "C1 0.00 0.00 1.02; C2 -0.35 -1.05 1.96; H3 -0.89 -0.91 2.90; C4 0.09 -2.31 1.38; C5 -0.03 -3.69 1.75; H6 -0.12 -3.88 2.83; C7 0.06 -5.28 1.12; H8 0.04 -5.85 2.07; Rh(s) 1.39 -1.49 0.04; Rh(s) 1.36 1.21 0.09; Rh(s) -1.38 -1.44 0.09; Rh(s) -1.32 1.27 0.07; Rh(s) 1.47 -4.16 0.16; Rh(s) -1.39 -4.16 0.16; Rh(s) 1.35 -6.83 0.04; Rh(s) -1.33 -6.83 0.02"}}, "run_times": ["a search for a fragment's poses with the learned potential PET-MAD (88 atoms): 878 s on 16 vCPUs (AMD EPYC).", "a search for a step's saddles with the learned potential PET-MAD (88 atoms): 1,167 s on 16 vCPUs (AMD EPYC).", "rev-vdW-DF2 search for a saddle and its ends in our DFT code, with the learned potential PET-MAD choosing the steps, 2 runs (88 atoms): 666 to 826 s each on 16 vCPUs (AMD EPYC, Intel Xeon).", "rev-vdW-DF2 relaxation of a slab in our DFT code (80 atoms): 67 s on 16 vCPUs (Intel Xeon).", "rev-vdW-DF2 single point on a slab in our DFT code, with a search for lower electronic states, 3 runs (80 to 88 atoms): 36 to 509 s each on 16 vCPUs (AMD EPYC).", "r²SCAN+rVV10 single point on a slab in our DFT code, with a search for lower electronic states, 2 runs (80 to 88 atoms): 157 to 450 s each on 16 vCPUs (AMD EPYC, Intel Xeon).", "optB88-vdW single point on a slab in our DFT code, with a search for lower electronic states, 2 runs (80 to 88 atoms): 68 to 129 s each on 16 vCPUs (AMD EPYC, Intel Xeon).", "RPBE single point on a slab in our DFT code, with a search for lower electronic states, 2 runs (80 to 88 atoms): 116 to 153 s each on 16 vCPUs (Intel Xeon).", "searches for saddles and their ends with a learned potential, and not DFT (88 atoms): 24 s on one shared H100.", "rev-vdW-DF2 force constants of an adsorbate by finite differences in our DFT code, 2 runs (88 atoms): 386 to 655 s each on 16 vCPUs (AMD EPYC, Intel Xeon)."]}